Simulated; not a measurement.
{"formula": "Cs2ZnPb", "space_group": "Cmcm", "property": "refractive index and optical absorption", "method": {"name": "r²SCAN with spin–orbit coupling, by independent particles, with the shift that would give HSE06's gap without the coupling, and without excitons, local fields or phonons", "program": "dft", "known_error": "In our tests it missed 15 measured gaps of compounds of Tl, Pb or Bi by 0.4 eV on average, mostly too low, and eight refractive indices were 4% too high."}, "notes": ["Each transition is smeared by 0.1 eV, which limits how well an onset is placed."], "caution": "The crystal's structure or ground state is in some doubt; see the notes after the results.", "values": {"refractive_index_at_long_wavelengths": 3.32, "electronic_permittivity": 11.0, "refractive_index_at_589_nm": 2.79, "refractive_index_at_589_nm_by_polarisation": {"along a": 2.6, "along b": 3.29, "along c": 2.63}, "birefringence_at_long_wavelengths": 0.88, "birefringence_at_589_nm": 0.691, "abbe_number": null, "onset_of_direct_absorption_at_1_per_μm_eV": 0.97, "onset_above_band_gap_eV": 0.26, "onset_of_direct_absorption_at_10_per_μm_eV": 1.23, "direct_absorption_at_589_nm_per_μm": 55, "efficiency_of_an_ideal_solar_cell_0.5_μm_thick_by_direct_absorption_percent": 19.7}, "structure": {"cell": {"a": 12.179, "b": 8.303, "c": 7.173}, "sites": [["Cs", "8g", 0.1646, 0.3354, 0.25], ["Zn", "4a", 0, 0, 0], ["Pb", "4c", 0, 0.7651, 0.25]], "relaxed_in": "r²SCAN", "starting_structure": "a calculated one from the Open Quantum Materials Database"}, "ground_state": {"method": "r²SCAN", "program": "dft", "energy_above_hull_meV_per_atom": 0, "magnetic_order": "none"}, "notes_on_the_results": {"notes": ["No transition is moved, since without the coupling the least direct gap is already 0.69 eV, as in HSE06. The coupling widens r²SCAN's least direct gap by 0.09 eV, to 0.77 eV. It widens r²SCAN's band gap by 0.01 eV, and the same change turns the 0.69 eV in HSE06 into 0.70 eV.", "Some polarisation reaches 1 per μm at 0.90 eV, and at 1.10 eV all of them do, a spread of 0.21 eV. By axis, it is first reached at 0.90 eV along a, 1.10 eV along b and 0.98 eV along c.", "Up to 8 eV, the mean ε₂, smoothed by 0.1 eV, has peaks of 18 at 1.9 eV and 5.4 at 4.0 eV.", "Light of 589 nm lies above the direct gap, so the index there is the real part of a complex one, which we haven't tested and which can change fast with the wavelength. The mean index doesn't rise from 656 nm to 486, where it is 3.84 and 2.08, so it has no Abbe number.", "Sunlight (AM1.5G) offers 60.5 mA/cm² above the band gap of 0.70 eV, of which a film 500 nm thick on a mirror, with no reflection at its front, absorbs 50.6 by direct transitions. With only the radiative loss of a perfect absorber with that gap, a film's efficiency would be 19.7%.", "Without the coupling, by the same functional and shift, absorption would reach 1 per μm at 0.98 eV, which is 0.29 eV above its band gap of 0.69 eV; the spread between polarisations would be 0.34 eV; at 589 nm the absorption would be 52 per μm and the index 3.55; a film's efficiency would be 19.0%.", "The onsets share the error of HSE06's gap. In our tests on 27 semiconductors to which it gave under 1 eV, HSE06 missed the measured gap by 0.2 eV on average.", "The remaining notes are on the crystal's structure and ground state.", "Spin–orbit coupling narrows the gap in r²SCAN little, if at all. In our tests on such compounds of Pb, Bi or Po, that gap was typically 20 to 30% narrower than HSE06's, which may itself be too wide."]}, "run_times": {"this_property": ["r²SCAN single point, 2 runs (8 atoms): 8 s (36 k-points) and 19 s (120 k-points) on 4 vCPUs (Intel Xeon).", "HSE06 single point with band energies (8 atoms, 60 k-points, bands at 6 k-points): 38 s on 16 vCPUs (Intel Xeon).", "r²SCAN+SOC single point with band energies (8 atoms, 48 k-points, with a search for the band edges over many further k-points): 9 s on 16 vCPUs (AMD EPYC).", "r²SCAN+SOC ground state and band symmetries (8 atoms, 4×4×4 k-mesh): 80 s on 16 vCPUs (Intel Xeon).", "r²SCAN+SOC single point with independent-particle optics (8 atoms, 105 k-points, 2,835-point k-mesh for the optics, 208 bands): 15 min on 16 vCPUs (Intel Xeon).", "r²SCAN single point with independent-particle optics (8 atoms, 105 k-points, 2,835-point k-mesh for the optics, 104 bands): 91 s on 16 vCPUs (Intel Xeon).", "r²SCAN single point with independent-particle optics (8 atoms, 105 k-points, 104 bands, k·p interpolation between the k-points): 72 s on 4 vCPUs (Intel Xeon).", "Together these used 5.1 vCPU-hours."]}}